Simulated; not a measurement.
{"formula": "Tl3Mn2Br8", "space_group": "C2/m", "property": "magnetic ground state among collinear orders", "method": {"name": "r²SCAN+U+rVV10 (U = 1.7 eV on Mn)", "program": "dft", "known_error": "On oxides and halides with a U in our tests, it told rightly whether a magnet has a net moment or is an antiferromagnet in 158 of 184, missed measured ordered moments by 0.3 μB on average, and gave an order to 10 of 11 that really have none. Its competing phases and elements may have used any of our builds. Put on one zero, their energies agreed within 0.13 meV per atom in nine of ten, but about one magnetic run in fifty ended in another state."}, "notes": ["The moments are spins alone, and a site's is that within a sphere whose radius is about 0.4 of its atom's shortest bond.", "A label such as Tl2 counts that element's sites, in the structure's order.", "The values with spin–orbit coupling rest on a further run, with no atom moved and the spins started along c. All the others leave it out.", "The polarisation is averaged over about 0.1 eV."], "caution": "Some of these results are doubtful; see the notes after them.", "structure": {"cell": {"a": 13.352, "b": 7.569, "c": 9.577, "beta": 115.14}, "sites": [["Tl", "2a", 0, 0, 0], ["Tl", "4i", 0.1659, 0, 0.6001], ["Mn", "4i", 0.3883, 0, 0.2089], ["Br", "4i", 0.2523, 0, 0.3183], ["Br", "4i", 0.3379, 0, 0.931], ["Br", "8j", -0.0037, 0.2336, 0.6993]], "relaxed_in": "r²SCAN+U+rVV10 (U = 1.7 eV on Mn)", "starting_structure": "a calculated one from the Alexandria database"}, "values": {"magnetic_order": "ferromagnetic", "kind_of_order_is_decided_in_this_method": true, "net_moment_μB_per_formula_unit": 9.0, "magnetisation_T": 0.24, "site_moments_μB": {"Tl2": -0.05, "Mn": 4.26, "Br2": -0.05}, "spin_polarisation_at_fermi_level_percent": 100, "whole_band_gap_of_the_insulating_spin_eV": 3.99, "with_spin_orbit": {"sizes_of_spin_moments_μB": {"Mn": 4.27}, "net_spin_moment_μB_per_formula_unit": 9.01}, "without_it_on_the_same_k_points": {"sizes_of_spin_moments_μB": {"Mn": 4.27}, "net_spin_moment_μB_per_formula_unit": 9.0}, "list_of_orders": [{"order": "parallel spins", "energy_meV_per_magnetic_atom": 0}, {"order": "spins opposed in none of the Mn–Mn pairs at 5.10 Å, none at 5.61 Å and half at 5.91 Å", "energy_meV_per_magnetic_atom": 8.9}, {"order": "spins opposed in none of the Mn–Mn pairs at 5.10 Å, none at 5.61 Å and all at 5.91 Å", "energy_meV_per_magnetic_atom": 17.6}, {"order": "spins opposed in all of the Mn–Mn pairs at 5.10 Å, half at 5.61 Å and all at 5.91 Å", "energy_meV_per_magnetic_atom": 19.1}]}, "ground_state": {"method": "r²SCAN+U+rVV10", "program": "dft", "energy_above_hull_meV_per_atom": 128}, "notes_on_the_results": {"notes": ["By their coarse meshes of k-points, the list's energies can be several meV off.", "This is the lowest state found from 13 collinear starts. The list's distances and energies, per Mn, are from rougher runs with fewer k-points, on the structure relaxed from parallel spins. With the two compared states relaxed and with the full k-points, the best other state of short period (spins opposed in none of the pairs at 5.10 Å, none at 5.61 Å and all at 5.91 Å) lies 13.3 meV per Mn higher. An order that turns over less often, as with two layers up and two down, or unevenly, as with one spin in four, lies closer to parallel spins, at +7.1 meV per Mn with the full k-points, but isn't counted as the best other state. The list leaves out further states, from +19.2 up.", "The electrons with a U may settle in several states, and this is the lowest that a search found in this cell.", "It is a half-metal, with its gap in the minority spin.", "The crystal comes out as a metal with its U, which suits insulators: a U favours moments, and an order of charges or orbitals that would open a gap can be missed."]}}